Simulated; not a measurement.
{"property": "core-level binding energies and their shifts (XPS)", "surface": "bare monoclinic HfO₂(001)", "species": "aniline (aniline), adsorbed whole. Its N is bonded to 1 Hf of the surface. It donates 1 hydrogen bond.", "structure_from": "r²SCAN+rVV10 in our DFT code relaxed it, after a search with a learned potential. It's the lowest structure found in which the adsorbate stays whole, and its reactions, which may lead lower, weren't searched for. In that functional it lies at -1.66 eV from the clean slab and the free adsorbate.", "series": ["Core levels after adsorption of aniline on bare HfO₂, changing its form and face", "Core levels after adsorption of aniline on monoclinic HfO₂(001), changing how the surface is ended"], "slab": "The slab was cut from the bulk crystal, with 4 trilayers, of which the lowest is held. Its back is bare and relaxed. Here its cell has 64 O, 32 Hf, N, 6 C and 7 H in all, on 1.06 nm², which makes 0.95 of the added species per nm². The clean face is metastable, as a rearranged form of a slab of 96 atoms lies about 0.4 eV lower in r²SCAN+rVV10.", "definition": "A binding energy is the energy that takes one electron out of that atom's core shell, with the other electrons relaxed and the nuclei held, as in the main line of an X-ray photoelectron spectrum (XPS). It counts from the clean face's vacuum level, with the substrate's own lines held where they are on the clean face, as spectra are aligned in practice. A measured spectrum counts from the sample's Fermi level, and so lies several eV lower, so it's the distances between the lines here, the substrate's included, that compare with one. A shift is this line less the other, so that a positive one is a higher binding energy. Its initial-state part is the change in the depth of the shell's Kohn–Sham level without a hole, and its final-state part is the rest, which is negative where the hole is better screened. Satellites, multiplets and vibrations are left out.", "method": "Plane-wave PAW DFT in VASP 6.6.1, in r²SCAN, HSE06 and PBEsol, all on that one structure, with a cutoff of 450 eV, real-space projectors, Gaussian smearing of 0.05 eV, the Γ point, and the Coulomb kernel cut off across the vacuum. The PAW files are O, Hf_sv_GW, N_GW, C and H. Each energy is the difference of two self-consistent total energies, with and without the hole (ΔSCF). The hole is spherical and has no spin, and the rest of the core is frozen. The runs have no spin. The electron leaves the slab. Our own classical correction turns the thin slab, with a hole in every cell, into a thick solid with one hole. It treats the hole as a charge in a layered dielectric (after Komsa and Pasquarello, Phys. Rev. Lett. 110, 095505, 2013), whose permittivity is the slab's own answer to a field in r²SCAN. With a hole the bands' fillings are held, with few or no empty bands, so VASP's warnings of too few bands and of their order are expected. The energy is minimised until a step gains under 3 meV, or for at most 16 steps (twice, if those still gain over 30), in PBEsol from the ground state's orbitals, and then in each other functional from the last one's. That aims at the state which grows out of the ground state, though where the hole pulls an empty level down, electrons can drift into it. Charges are Bader's, from critic2, and count the hole's own. They're only a rough guide to a shift, since a hole makes its atom's basin swell, and the border between two atoms of one element moves easily. So a species' gain of Bader electrons overstates what the hole draws from the slab, most of all where its atom is bonded to the surface. A bond here is a distance within about 0.4 Å of the sum of two covalent radii.", "scale": "The calculation gives only differences, so each functional is made to match one measured line of each element, which no shift depends on: N 1s at 405.52 eV in NH3 gas (as given by Jana and Herbert, 2023); C 1s at 290.84 eV in CH4 gas (as given by Wang and Chong, 2025); Hf 4f7/2 at 14.2 eV from the Fermi level in hafnium (as given by the X-Ray Data Booklet), with HSE06 made to match r²SCAN on HfCl4 gas instead; O 1s at 539.9 eV in H2O gas (as given by Ozaki et al., 2016). ", "known_errors": "Our lab check was on OH, water and small molecules on oxides, half of them on TiO₂. r²SCAN missed 14 measured shifts between two lines of one element in one sample by 0.30 eV on average, or 11% of their mean size (HSE06 by 0.31 eV and PBEsol by 0.29 eV), and by 1.1 at most, and had the right sign in 14 of the 14 of 0.2 eV or more. It missed 4 distances between lines of unlike elements by 0.34 eV on average, or 0.16% (HSE06 by 0.26 eV and PBEsol by 0.53 eV), and by 0.5 at most. That met our own marks. It had no case like this one, with such a species on this sort of substrate, so these values' errors may be larger. A transition metal's own line in a compound is less sure: r²SCAN missed 6 measured shifts of Ti, Cr, Fe and Co between gases by 0.45 eV on average, or 18% (HSE06 by 0.30 eV). The scale of Hf is set in a metallic crystal, and carries over to other materials less well. On such scales r²SCAN's binding energies of gases were off from measurements by -0.1 to +0.1 eV for Sn, -1.2 to -0.3 eV for Ti, -1.1 to -0.3 eV for Cr, +0.3 to +0.4 eV for Fe and +0.2 to +0.9 eV for Co (at most 0.3%), and no other element was tested. A distance between such a line and another element's has that error too, and shifts between like compounds should be surer. On the molecules by which we chose the PAW files, r²SCAN's shifts differed on average from those of all-electron PySCF, whose whole core relaxes, by 0.04 eV for N (1%; 8 molecules; 0.02 eV in the final-state part alone), 0.05 eV for C (1%; 10 molecules; 0.03 eV in the final-state part alone), 0.04 eV for Hf (2%; 3 molecules; 0.25 eV in the final-state part alone) and 0.03 eV for O (2%; 8 molecules; 0.05 eV in the final-state part alone). In tests on a few insulators and semiconductors, a line moved by 0.03 eV on average and 0.16 at most with the holes twice as far apart, at the same coverage (21 holes, in PBEsol); by 0.03 eV on average and 0.10 at most with a thicker slab (9 holes, in PBEsol); by 0.01 eV on average and 0.08 at most with a finer k-mesh (15 holes, in PBEsol); by 0.03 eV on average and 0.13 at most with a cutoff of 600 eV and exact projectors (9 holes, in r²SCAN). Between our thin slabs of one compound, the distance of the substrate's own lines from each other varies by up to about 0.4 eV (0.7 in SrTiO₃). No shift of a surface species from a free molecule was checked against measurements, and such a one also has the error of the face's vacuum level. The lines are for this coverage, and include the field of the species in the other cells. In three PBEsol tests outside metals, a quarter of the coverage moved a line by 0.14 to 0.37 eV, or 14 to 27% of the species' change to the vacuum level. A line also depends on its structure: bonds 0.02 Å shorter moved one molecule's Hf 4f by 0.22 eV.", "substrate": {"about": "Its own lines are of a hole on one atom near the clean slab's middle, which is only 5 Å under its outermost atoms, moved by their initial-state shifts to the mean of that element's atoms there.", "binding_energy_eV": {"Hf 4f7/2": {"r²SCAN": 22.11, "HSE06": 22.1, "PBEsol": 21.76}, "O 1s": {"r²SCAN": 536.05, "HSE06": 536.04, "PBEsol": 536.18}}, "standard_deviation_of_those_atoms'_levels_in_r²SCAN_eV": {"Hf": 0.02, "O": 0.19}, "electronic_permittivity_in_the_slab's_middle_in_r²SCAN": 4.2, "change_of_the_vacuum_level_from_the_clean_face's_in_r²SCAN_eV": -0.8}, "lines": [{"line": "N 1s", "atom": "N1", "which_is": "N in aniline, bonded to 2 H and C, and to Hf of the surface", "atoms_like_it_with_itself": 1, "bond_lengths_ang": {"H": [1.02, 1.02], "C": [1.44], "surface Hf": [2.37]}, "hydrogen_bonds": ["donated to O, 2.15 Å from the H"], "height_over_the_clean_face's_outermost_heavy_atom_ang": 1.2, "binding_energy_eV": {"r²SCAN": 405.77, "HSE06": 405.83, "PBEsol": 405.73}, "shifts": [{"from": "free aniline's N bonded to 2 H and C", "eV": {"r²SCAN": 0.49, "HSE06": 0.55, "PBEsol": 0.42}, "initial-state_part_in_r²SCAN_eV": 1.95, "final-state_part_in_r²SCAN_eV": -1.46}], "in_r²SCAN": {"bader_charge_without_and_with_the_hole_e": [-1.34, -1.32], "species'_gain_of_bader_electrons_with_the_hole": 0.17, "correction_for_the_hole's_images_already_included_eV": 3.34}}, {"line": "C 1s", "atom": "C2", "which_is": "C in aniline, bonded to 2 C and N", "atoms_like_it_with_itself": 1, "bond_lengths_ang": {"C": [1.39, 1.39], "N": [1.44]}, "height_over_the_clean_face's_outermost_heavy_atom_ang": 2.1, "binding_energy_eV": {"r²SCAN": 291.5, "HSE06": 291.58, "PBEsol": 291.52}, "shifts": [{"from": "free aniline's C bonded to N and 2 C", "eV": {"r²SCAN": 0.17, "HSE06": 0.17, "PBEsol": 0.12}, "initial-state_part_in_r²SCAN_eV": 1.33, "final-state_part_in_r²SCAN_eV": -1.16}], "in_r²SCAN": {"bader_charge_without_and_with_the_hole_e": [0.32, -0.88], "species'_gain_of_bader_electrons_with_the_hole": 0.11, "correction_for_the_hole's_images_already_included_eV": 3.54}}, {"line": "C 1s", "atom": "C3", "which_is": "C in aniline, bonded to H and 2 C", "atoms_like_it_with_itself": 5, "bond_lengths_ang": {"H": [1.08], "C": [1.39, 1.39]}, "height_over_the_clean_face's_outermost_heavy_atom_ang": 3.1, "binding_energy_eV": {"r²SCAN": 290.32, "HSE06": 290.39, "PBEsol": 290.32}, "shifts": [{"from": "free aniline's C bonded to H and 2 C (the one at 290.07 eV in r²SCAN, 1.39 and 1.39 Å from its heavy neighbours)", "eV": {"r²SCAN": 0.24, "HSE06": 0.24, "PBEsol": 0.19}, "initial-state_part_in_r²SCAN_eV": 1.21, "final-state_part_in_r²SCAN_eV": -0.97}], "in_r²SCAN": {"bader_charge_without_and_with_the_hole_e": [0.04, -1.24], "species'_gain_of_bader_electrons_with_the_hole": 0.1, "range_of_the_like_atoms'_initial-state_shifts_from_this_one_eV": [-0.13, 0.03], "correction_for_the_hole's_images_already_included_eV": 3.6}}, {"line": "Hf 4f7/2", "atom": "Hf4", "which_is": "surface Hf bonded to 5 O, and to N of the species", "atoms_like_it_with_itself": 1, "bond_lengths_ang": {"O": [1.99, 2.04, 2.06, 2.11, 2.33], "species N": [2.37]}, "height_over_the_clean_face's_outermost_heavy_atom_ang": -0.8, "binding_energy_eV": {"r²SCAN": 22.07, "HSE06": 22.07, "PBEsol": 21.71}, "shifts": [{"from": "the substrate's own line", "eV": {"r²SCAN": -0.05, "HSE06": -0.03, "PBEsol": -0.04}, "initial-state_part_in_r²SCAN_eV": -0.1, "final-state_part_in_r²SCAN_eV": 0.05}], "in_r²SCAN": {"bader_charge_without_and_with_the_hole_e": [2.6, 2.71], "correction_for_the_hole's_images_already_included_eV": 3.06}}], "agreement_of_the_functionals": {"shifts_whose_sign_they_agree_on": 3, "shifts_whose_sign_they_disagree_on": 0, "other_shifts_within_0.1_eV_of_zero_in_one_or_more": 1, "their_mean_span": "0.06 eV, or 27% of the shifts' mean size"}, "clean_face's_top_atoms'_binding_energies_in_r²SCAN_eV": ["Hf bonded to 5 O, 0.9 Å deep: 22.14", "Hf bonded to 6 O, 1.1 Å deep: 21.97"], "structure": {"about": "In Å, with z along the outward normal. The atoms with lines are numbered, and the rest of the species and the slab's nearest atoms follow.", "cell_ang": [[10.179, 0.0, 0.0], [0.0, 10.368, 0.0], [0.0, 0.0, 25.0]], "atoms": ["N1 0.00 0.00 0.00", "C2 1.07 0.39 0.88", "C3 2.42 2.12 1.87", "Hf4 0.65 1.04 -2.03", "C 1.96 -0.57 1.34", "C 3.08 -0.19 2.06", "C 3.32 1.16 2.32", "C 1.29 1.74 1.15", "H -0.09 -1.02 -0.03", "H -0.89 0.42 0.25", "H 1.79 -1.62 1.12", "H 3.78 -0.94 2.41", "H 4.20 1.46 2.87", "H 2.59 3.17 2.07", "H 0.59 2.48 0.78", "O 1.89 2.38 -2.82", "O -0.60 2.45 -1.23", "O -0.12 -0.44 -3.23", "O 2.33 -0.18 -1.63", "O -0.53 -2.77 -1.19", "O -0.48 2.07 -3.79", "O -2.88 -0.16 -1.49", "Hf -1.71 -1.53 -2.36", "Hf 1.01 3.20 -4.66", "Hf -1.73 3.65 -2.34", "O 2.67 -0.83 -4.29", "Hf -1.25 0.62 -5.05"]}, "run_times": ["the ground state of a slab in VASP, in PBEsol and then r²SCAN and then HSE06, with its answer to a field (110 atoms): 2,222 s on 16 vCPUs (AMD EPYC).", "a core hole of a slab in VASP, in PBEsol and then r²SCAN and then HSE06, 4 runs (110 atoms): 1,381 to 1,498 s each on 16 vCPUs (AMD EPYC)."]}